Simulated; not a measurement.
{"subject": "Si₃Ge with Be on 6.25% of the Ge sites (7.5×10²⁰ cm⁻³)", "series": ["Dopants on 6.25% of the Ge sites of Si₃Ge (7.5×10²⁰ cm⁻³)", "Be on Ge in Si₃Ge"], "host": {"name": "Si₃Ge", "space_group": "P-4m2", "conventional_vectors_ang": {"a": [0.0, -3.886, 0.0], "b": [3.886, 0.0, 0.0], "c": [0.0, 0.0, 5.493]}, "about": "Its lattice was relaxed beforehand in our DFT code, with r²SCAN. It's an ordered model of an alloy whose real crystals are usually disordered.", "conduction_edge_at": "M", "valence_edge_at": "Γ"}, "cell": {"about": "One neutral dopant in a periodic cell with the undoped lattice, so the dopants form an ordered array, all of them substitutional, with no pairs, clusters or compensating defects. It doesn't show whether so much can be dissolved, or how much of it would be active in a real sample. In particular, one neutral dopant can't form a negative DX centre by taking another's electron.", "formula": "Ge15Si48Be", "nearest_dopants_apart_ang": 11.0, "vectors_ang": [[0.0, 0.0, -10.985], [7.771, 7.771, 5.493], [7.771, -7.771, -5.493]]}, "structure": {"method": "r²SCAN in VASP 6.6.1 (our patched build), on a k-mesh of 3×3×3, through Γ, with our own optimiser. PBEsol first relaxed 6 starts with no symmetry in a cell of 64 atoms: the dopant on its site, with its neighbours moved out or in, with a bond broken in either of two ways, and shaken. r²SCAN then relaxed the lowest few there, each with the symmetry that it nearly had, and the best once more with no symmetry and a bond stretched. A form with less symmetry is taken only if it's lower by about 0.03 eV. In r²SCAN, a dopant whose valence differs from the replaced atom's began with a moment, and unless one is given lost it, or was lower without it. A hybrid's own relaxation, which wasn't run, might trap a carrier that this leaves free.", "site": "Ge site, beside 4 Si", "point_group": "-42m", "keeps_the_site's_symmetry": true, "dopant's_move_ang": 0.0, "bonds_ang": ["Si 2.233", "Si 2.233", "Si 2.233", "Si 2.233"], "the_replaced_atom's_bonds_ang": ["Si 2.396", "Si 2.396", "Si 2.396", "Si 2.396"], "atoms_near_the_dopant_ang": ["Be 0.000 0.000 0.000", "Si 0.000 1.801 1.320", "Si 1.801 0.000 -1.320", "Si -1.801 0.000 -1.320", "Si 0.000 -1.801 1.320", "Ge 3.837 0.000 -0.023", "Ge -3.837 0.000 -0.023", "Ge 0.000 3.837 0.023", "Ge 0.000 -3.837 0.023", "Si 1.909 1.939 2.722", "Si -1.909 1.939 2.721", "Si -1.939 -1.909 -2.722", "Si 1.939 -1.909 -2.722", "Si 1.939 1.909 -2.722", "Si -1.939 1.909 -2.722", "Si -1.909 -1.939 2.721", "Si 1.909 -1.939 2.721"]}, "lattice_strain": {"method": "r²SCAN in VASP 6.6.1 (our patched build): the doped cell's stress, less the undoped cell's and corrected for the plane waves' cutoff and the forces left on its atoms, over the host's stiffness. This is the strain that would free the cell, to first order, averaged over the dopant's orientations. It includes the free carriers' own effect. The bands below are at the undoped lattice, and the gap's further change is the undoped host's under this strain, in r²SCAN.", "known_error": "Against measured lattices, for 17 dopants in Si, Ge, diamond, GaAs, GaSb and two oxides, the median error in the strain over the dopants' density was 0.25 Å³, or 9%, with every sign right, which passed our check. In those oxides, Nb's in SrTiO₃ was 1% too large, and Sn's in In₂O₃ 37% too small. It has no layered host.", "mean_linear_strain_percent": -0.238, "by_axis_percent": {"across c": -0.29, "along c": -0.133}, "linear_strain_over_the_dopants'_density_ang3": -3.16, "gap's_further_change_eV": -0.023}, "bands": {"method": "Each method is a self-consistent run in VASP 6.6.1 (our patched build) on the structure above, with a Gaussian smearing of 0.08 eV and no spin–orbit coupling. Our own script unfolds its orbitals by projecting them on the host's Bloch states. A doped cell's band edge is where most of the weight of the host's edge state has gone, so the dopant's own states may lie in the gap beyond it. Where the dopant splits degenerate states, an edge or valley is the mean of those that fold onto one k-point of the cell. Changes are from the same cell with no dopant, and an edge's own shift is against the mean potential at the cores of the host's atoms beyond the dopant's neighbours. A share on an atom is that of the weight within all the atoms' spheres. Carriers count as free where over half of their orbital (or 35%, if that gives a whole number of them) lies on the host's few states nearest the edge, or nearly all on its nearest dozen, and the edge itself holds some. Two filled orbitals that share one such state evenly count as one. The plane waves reach 330 eV, with the PAW files Be_GW, Ge_GW and Si_GW. The undoped host's Fermi surface for that many carriers comes from fine k-meshes of its primitive cell, in the same method, at 0 K, and gives the rigid bands' values. The unfolded band's shift and slope at 4 pairs of k-points then give the values with the dopant, and those with the same carriers in a uniform background in its place. Those points lie away from the array's Bragg planes, on HSE06's surface for the nearest of 0.5, 1, 2 or 3 carriers in the cell. An ordered array also slows an orbital just by mixing in the host's states that it folds nearby, as a random alloy wouldn't. So the slope is divided by that which the same mixture of up to 14 of the nearest would have in the rigid bands. The Fermi level and the edges keep the array's repulsion between those states, except among nearly level ones, whose mean is taken. The optical mass is ne²/ε₀ωp², with ωp unscreened, so a measured plasma edge lies lower by about √ε∞. It has no enhancement by phonons. None of these functionals has the carriers' dynamical screening, which narrows a real doped crystal's gap, and only the hybrid has part of their exchange. The array folds host states near the valence edge onto each other, and the dopant's self-consistent potential mixes them. The scattering potential is the root-mean-square matrix element between those that first become nearly level, about 0.32 eV from the edge and 0.57 Å⁻¹ apart, times the cell's volume. Where a second band is nearly level at the same wavevector, the mean includes the element with it too, which may be zero by symmetry. In the Born approximation the rate of scattering between them goes as its square. It isn't a mobility, and says nothing of scattering between other states. It's left out where the dopant mixes them strongly with further levels.", "known_error": "The masses missed our check against measured plasma energies: for 10 pairs of host and dopant, HSE06's median error was 32%, and the meta-GGAs' 19 to 34%. In HSE06, Mo in In₂O₃ got no mass, and counts as a miss. P in Ge was within 1%, Sn in In₂O₃ about 10% too light, C in GaAs 45% too heavy, and Nb in SrTiO₃ 65% too light. Two labs' masses for Al in ZnO themselves differ by a factor of 1.8. The rise of the absorption edge, or of the Fermi level over the valence edge, missed our check: for 10 donors in oxides and GaN, HSE06's was always above the measured one, by a median of 0.24 eV, or 82%, and the meta-GGAs' by 0.23 to 0.29 eV. It had the right order in 39 of the 41 pairs of one lab's samples that differ by over 0.05 eV. The gap's narrowing by carriers missed our check: for Si in β-Ga₂O₃ and Zn in GaAs, HSE06 gave only about 12% of that inferred from measurements, and the meta-GGAs about 5%. In our tests on F in ZnO and Al in Si, a cutoff of 620 eV with finer grids moved the meta-GGAs' change of gap, Fermi level and mass by at most 1%. For Al in 54 atoms of Si, a finer k-mesh moved HSE06's by 3%, 1% and under 1%. The array's shape matters. For 147 dopants in two shapes of cell, scaled to one concentration, r²SCAN's change of gap differed by a median of 0.012 eV (28% of it), and for one in ten by over 0.04 eV, or more than its own size. Between two shapes of cell, for 120 donors and acceptors in r²SCAN, the dopant's effect on the Fermi level differed by a median of 0.006 eV (2% of its depth), and for one in ten by over 0.04 eV (9%). Its effect on the mass differed by under 4% of the mass for nine in ten.", "HSE06, a screened hybrid": {"k_mesh": "2×2×2, shifted off Γ", "spin": "It was run without spin.", "outcome": "Each dopant gives 2 free holes to the host's valence band, or 1.5×10²¹ cm⁻³.", "undoped_gap_eV": 0.908, "gap_change_eV": -0.125, "conduction_edge": {"shift_eV": 0.12, "weight_kept_percent": 93, "on_the_dopant_percent": 0.7}, "valence_edge": {"shift_eV": 0.245, "weight_kept_percent": 95, "on_the_dopant_percent": 3.8}, "next_valleys": [{"band": "conduction", "at": "0.33 of the way from Γ to Z", "from_the_edge_when_undoped_eV": 0.179, "change_eV": -0.026}], "free_holes": {"with_the_dopant": {"fermi_level_below_the_valence_edge_eV": 0.425, "fermi_level_below_the_conduction_edge_eV": 1.207, "optical_mass_in_electron_masses": 0.371, "unscreened_plasma_energy_eV": 2.37}, "undoped_in_a_uniform_background": {"gap_change_eV": -0.019, "fermi_level_below_the_valence_edge_eV": 0.446, "optical_mass_in_electron_masses": 0.368, "unscreened_plasma_energy_eV": 2.38}, "undoped_with_rigid_bands": {"fermi_level_below_the_valence_edge_eV": 0.423, "optical_mass_in_electron_masses": 0.372, "optical_mass_by_axis": {"across c": 0.372, "along c": 0.372}, "unscreened_plasma_energy_eV": 2.37, "states_at_the_fermi_level_per_eV_cm3": 5.9e+21}}, "band_at_the_fermi_surface": {"slope_over_the_undoped_band's": 1.0, "at_each_pair_of_k_points": [1.08, 0.99, 0.98, 0.99], "with_only_the_seven_nearest_put_down_to_the_array": 0.94, "with_the_array's_own_slowing": 0.91, "weight_kept_percent": 83, "on_the_dopant_percent": 5.5, "mostly_in_its_shell": "p", "on_the_replaced_atom_when_undoped_percent": 2.1}, "scattering_potential_for_holes_eV_ang3": 120.0}, "r²SCAN, a meta-GGA": {"k_mesh": "6×6×6, shifted off Γ", "spin": "It was run without spin.", "outcome": "Each dopant gives 2 free holes to the host's valence band, or 1.5×10²¹ cm⁻³.", "undoped_gap_eV": 0.553, "gap_change_eV": -0.063, "conduction_edge": {"shift_eV": 0.118, "weight_kept_percent": 94, "on_the_dopant_percent": 0.7}, "valence_edge": {"shift_eV": 0.181, "weight_kept_percent": 95, "on_the_dopant_percent": 3.7}, "next_valleys": [{"band": "conduction", "at": "0.33 of the way from Γ to Z", "from_the_edge_when_undoped_eV": 0.189, "change_eV": -0.025}], "free_holes": {"with_the_dopant": {"fermi_level_below_the_valence_edge_eV": 0.408, "fermi_level_below_the_conduction_edge_eV": 0.898, "optical_mass_in_electron_masses": 0.377, "unscreened_plasma_energy_eV": 2.35}, "undoped_in_a_uniform_background": {"gap_change_eV": 0.031, "fermi_level_below_the_valence_edge_eV": 0.427, "optical_mass_in_electron_masses": 0.373, "unscreened_plasma_energy_eV": 2.36}, "undoped_with_rigid_bands": {"fermi_level_below_the_valence_edge_eV": 0.43, "optical_mass_in_electron_masses": 0.37, "optical_mass_by_axis": {"across c": 0.37, "along c": 0.372}, "unscreened_plasma_energy_eV": 2.37, "states_at_the_fermi_level_per_eV_cm3": 5.9e+21}, "rigid_bands'_change_with_spin_orbit_coupling": {"fermi_level's_depth_eV": 0.037, "optical_mass_percent": 2}}, "band_at_the_fermi_surface": {"slope_over_the_undoped_band's": 0.98, "at_each_pair_of_k_points": [1.03, 0.98, 0.98, 0.97], "with_only_the_seven_nearest_put_down_to_the_array": 0.93, "with_the_array's_own_slowing": 0.9, "weight_kept_percent": 85, "on_the_dopant_percent": 5.3, "mostly_in_its_shell": "p", "on_the_replaced_atom_when_undoped_percent": 2.1}, "scattering_potential_for_holes_eV_ang3": 100.0}, "TASK, a meta-GGA made for band gaps": {"k_mesh": "6×6×6, shifted off Γ", "spin": "It was run without spin.", "outcome": "Each dopant gives 2 free holes to the host's valence band, or 1.5×10²¹ cm⁻³.", "undoped_gap_eV": 0.757, "gap_change_eV": -0.08, "conduction_edge": {"shift_eV": 0.127, "weight_kept_percent": 94, "on_the_dopant_percent": 0.7}, "valence_edge": {"shift_eV": 0.207, "weight_kept_percent": 95, "on_the_dopant_percent": 3.5}, "next_valleys": [{"band": "conduction", "at": "0.33 of the way from Γ to Z", "from_the_edge_when_undoped_eV": 0.254, "change_eV": -0.029}], "free_holes": {"with_the_dopant": {"fermi_level_below_the_valence_edge_eV": 0.455, "fermi_level_below_the_conduction_edge_eV": 1.132, "optical_mass_in_electron_masses": 0.347, "unscreened_plasma_energy_eV": 2.45}, "undoped_in_a_uniform_background": {"gap_change_eV": 0.034, "fermi_level_below_the_valence_edge_eV": 0.477, "optical_mass_in_electron_masses": 0.343, "unscreened_plasma_energy_eV": 2.46}, "undoped_with_rigid_bands": {"fermi_level_below_the_valence_edge_eV": 0.479, "optical_mass_in_electron_masses": 0.341, "optical_mass_by_axis": {"across c": 0.34, "along c": 0.342}, "unscreened_plasma_energy_eV": 2.47, "states_at_the_fermi_level_per_eV_cm3": 5.3e+21}}, "band_at_the_fermi_surface": {"slope_over_the_undoped_band's": 0.98, "at_each_pair_of_k_points": [1.03, 0.98, 0.98, 0.97], "with_only_the_seven_nearest_put_down_to_the_array": 0.92, "with_the_array's_own_slowing": 0.9, "weight_kept_percent": 84, "on_the_dopant_percent": 5.2, "mostly_in_its_shell": "p", "on_the_replaced_atom_when_undoped_percent": 2.1}, "scattering_potential_for_holes_eV_ang3": 120.0}, "LAK, a meta-GGA made for gaps and bonding": {"k_mesh": "6×6×6, shifted off Γ", "spin": "It was run without spin.", "outcome": "Each dopant gives 2 free holes to the host's valence band, or 1.5×10²¹ cm⁻³.", "undoped_gap_eV": 0.929, "gap_change_eV": -0.078, "conduction_edge": {"shift_eV": 0.118, "weight_kept_percent": 94, "on_the_dopant_percent": 0.6}, "valence_edge": {"shift_eV": 0.196, "weight_kept_percent": 94, "on_the_dopant_percent": 4.1}, "next_valleys": [{"band": "conduction", "at": "0.33 of the way from Γ to Z", "from_the_edge_when_undoped_eV": 0.156, "change_eV": -0.022}], "free_holes": {"with_the_dopant": {"fermi_level_below_the_valence_edge_eV": 0.398, "fermi_level_below_the_conduction_edge_eV": 1.249, "optical_mass_in_electron_masses": 0.394, "unscreened_plasma_energy_eV": 2.3}, "undoped_in_a_uniform_background": {"gap_change_eV": 0.03, "fermi_level_below_the_valence_edge_eV": 0.419, "optical_mass_in_electron_masses": 0.388, "unscreened_plasma_energy_eV": 2.31}, "undoped_with_rigid_bands": {"fermi_level_below_the_valence_edge_eV": 0.422, "optical_mass_in_electron_masses": 0.386, "optical_mass_by_axis": {"across c": 0.385, "along c": 0.388}, "unscreened_plasma_energy_eV": 2.32, "states_at_the_fermi_level_per_eV_cm3": 6e+21}}, "band_at_the_fermi_surface": {"slope_over_the_undoped_band's": 0.98, "at_each_pair_of_k_points": [1.06, 0.97, 0.97, 0.96], "with_only_the_seven_nearest_put_down_to_the_array": 0.91, "with_the_array's_own_slowing": 0.88, "weight_kept_percent": 81, "on_the_dopant_percent": 6.0, "mostly_in_its_shell": "p", "on_the_replaced_atom_when_undoped_percent": 2.1}, "scattering_potential_for_holes_eV_ang3": 110.0}, "agreement": "The methods agree on the number of free carriers. At the undoped lattice the gap narrows in HSE06, r²SCAN, TASK and LAK. Against the rigid bands', the optical mass changes by no more than 8% in HSE06, r²SCAN, TASK and LAK."}, "run_times": ["PBEsol relaxation of a doped cell in VASP, 6 runs (64 atoms): 200 to 442 s each on 8 vCPUs (AMD EPYC, Intel Xeon).", "r²SCAN relaxation of a doped cell in VASP (64 atoms): 460 s on 16 vCPUs (Intel Xeon).", "r²SCAN relaxation of a doped cell in VASP (64 atoms): 1,173 s on 32 vCPUs (AMD EPYC).", "r²SCAN bands of the doped cell in VASP (64 atoms): 427 s on 32 vCPUs (AMD EPYC).", "r²SCAN stress of the doped cell in VASP (64 atoms): 1,000 s on 32 vCPUs (AMD EPYC).", "r²SCAN stress of the undoped cell in VASP (64 atoms): 1,461 s on 32 vCPUs (AMD EPYC).", "r²SCAN bands of the undoped cell in VASP (64 atoms): 667 s on 32 vCPUs (AMD EPYC).", "r²SCAN bands of the undoped cell with carriers in a uniform background in VASP (64 atoms): 418 s on 32 vCPUs (AMD EPYC).", "TASK bands of the doped cell in VASP (64 atoms): 706 s on 32 vCPUs (AMD EPYC).", "TASK bands of the undoped cell in VASP (64 atoms): 649 s on 32 vCPUs (AMD EPYC).", "TASK bands of the undoped cell with carriers in a uniform background in VASP (64 atoms): 862 s on 32 vCPUs (AMD EPYC).", "LAK bands of the doped cell in VASP (64 atoms): 682 s on 32 vCPUs (AMD EPYC).", "LAK bands of the undoped cell in VASP (64 atoms): 452 s on 32 vCPUs (AMD EPYC).", "LAK bands of the undoped cell with carriers in a uniform background in VASP (64 atoms): 493 s on 32 vCPUs (AMD EPYC).", "HSE06 bands of the doped cell in VASP (64 atoms): 1,478 s on 32 vCPUs (AMD EPYC).", "HSE06 bands of the undoped cell in VASP (64 atoms): 1,957 s on 32 vCPUs (AMD EPYC).", "HSE06 bands of the undoped cell with carriers in a uniform background in VASP (64 atoms): 1,984 s on 32 vCPUs (AMD EPYC)."]}